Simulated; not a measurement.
{"formula": "TiNi9Ga2", "space_group": "P4/mmm", "property": "magnetocrystalline anisotropy and orbital moments", "method": {"name": "r²SCAN with spin–orbit coupling, in the projected form, by second variation, summed by tetrahedra, without the spins' canting", "program": "dft", "known_error": "On 20 ferromagnetic metals in our tests, given their measured structures and orders, it had the measured easy direction for 16 and the anisotropy constant within a factor of two for 10, but another order can reverse its sign. r²SCAN has no unique form for spins that can tilt. On 60 random magnets with small cells, in the DFT code but with smearing, older PAW data and coarser k-meshes, the spin–orbit part in its multicollinear form, which we trust less, differed from the projected form's by a median of 21%, and had the other sign for 6."}, "notes": ["These values belong to the calculated collinear order, which may well not be the real one, and another order would have others.", "The anisotropy is for 0 K, and includes the dipolar energy. We haven't tested the orbital moments against measurements.", "An element's sites are numbered as they come in the structure."], "caution": "The crystal's structure or ground state is in some doubt; see the notes after the results.", "values": {"anisotropy_constant_MJ_per_m3": -0.06, "anisotropy_energy_meV_per_magnetic_atom": -0.0062, "easy_plane_at_right_angles_to": "c", "direction_is_clear_of_the_k_point_error": true, "spin_magnetisation_T": 0.15, "orbital_moments_μB": {"spins along c": {"Ti": -0.002, "Ni1": 0.005, "Ni2": 0.02, "Ni3": 0.016, "Ni4": 0.013}, "spins along a": {"Ti": -0.002, "Ni1": 0.004, "Ni2": 0.019, "Ni3": 0.023, "Ni4": 0.01}}}, "structure": {"cell": {"a": 3.557, "c": 10.587}, "sites": [["Ti", "1a", 0, 0, 0], ["Ni", "1c", 0.5, 0.5, 0], ["Ni", "2e", 0, 0.5, 0.5], ["Ni", "2h", 0.5, 0.5, 0.3349], ["Ni", "4i", 0, 0.5, 0.1685], ["Ga", "2g", 0, 0, 0.3353]], "relaxed_in": "r²SCAN", "starting_structure": "a calculated one from the Alexandria database"}, "ground_state": {"method": "r²SCAN", "program": "dft", "energy_above_hull_meV_per_atom": 0, "magnetic_order": "ferromagnetic", "kind_of_order_is_decided_in_this_method": false}, "notes_on_the_results": {"notes": ["Spin–orbit coupling is added to the collinear state by second variation. In r²SCAN the spin moments within atomic spheres are Ti −0.11, Ni1 0.09, Ni2 0.33, Ni3 0.32, Ni4 0.20 μB.", "The spins lie in the plane at right angles to c. Along c they cost 0.0062 meV per magnetic atom more, so K = −0.060 MJ/m³, to within about 0.024 from the k-points and how they are summed.", "In meV per magnetic atom, the energy along a less that along c is made of −0.0027 from spin–orbit coupling in second variation with smearing, −0.0033 from removing the smearing and −0.0002 from the dipolar fields between the atoms (without a sample's shape). Half the change in each element's spin–orbit energy is Ti +0.0002, Ni −0.0026, Ga −0.0004. That splits what two elements cause together equally between them, and would add up to the first part if second order were exact. The shares leave out what removing the smearing adds, so they are at best a rough guide to which element causes the anisotropy.", "Orbital moments are means over a site's atoms, projected on orthogonalised (Löwdin) atomic orbitals, in second variation, and positive where parallel to the atom's spin.", "The anisotropy field 2|K|/M would be 1.03 T, but no field, magnetic hardness or energy product is given as a value where μ₀M is under 0.2 T.", "The dipolar part is summed over the spin density of the run without spin–orbit coupling. It leaves out each atom's field on itself, taking an atom to be all the points that lie nearest to it.", "In its projected form, r²SCAN sees the spin density only along the direction that is being tested, so a tilt of the spins away from that direction has no exchange field. Symmetry lets the spins cant when they lie along some of these directions. The projected form leaves out the energy of that canting, which can exceed the whole anisotropy, and reverse its sign.", "The finest k-mesh has 2,304 points. The directions' energies are summed on it by tetrahedra, which have no smearing but converge more slowly with the k-mesh. The density, the spin and orbital moments and the elements' shares have a Gaussian smearing of 0.1 eV. The PAW data and the cutoff, of 528 eV, are the defaults of the DFT code.", "The remaining notes are on the crystal's structure and ground state.", "The magnetic order is undecided, since the lowest states are too close to rank with confidence. DFT often gives a metal weak moments that the real one lacks, so this one's may not be real."]}, "run_times": {"this_property": ["r²SCAN single point (12 atoms, 288 k-points, spin-polarised): 72 s on 4 vCPUs (Intel Xeon).", "NumPy and SciPy, dipolar sum over the spin density: 14 s on 4 vCPUs (Intel Xeon).", "r²SCAN single point with force-theorem magnetic anisotropy, continued from the converged state (12 atoms, 288 k-points, 2,304-point k-mesh for the non-self-consistent bands, spin-polarised): 16 min on 4 vCPUs (Intel Xeon).", "Together these used 71 vCPU-minutes."]}}